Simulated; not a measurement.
{"formula": "LaGaSe3", "space_group": "C2/m", "property": "Bader charges", "method": {"name": "r²SCAN+rVV10, with Bader's analysis of the density", "program": "our DFT code", "known_error": "In our tests on over 100 crystals, our DFT code's and VASP's mean charges of an element differed by 0.01 e in the median, and by about 0.3 e at most, in perchlorates, where our DFT code's match a calculation with all the electrons."}, "notes": ["Sites are numbered by element in the order of the structure's list, and are given only where an element's atoms differ by 0.05 e or more.", "A Bader charge is not an oxidation state: in a salt it's usually smaller, and in an alloy it also counts how the atoms share the space.", "Our own script averages the atoms' charges, and gives any maximum of the density on a bond between two like atoms of a non-metal or metalloid to those atoms.", "The remaining notes are on the crystal's structure and ground state.", "The gap in r²SCAN+rVV10 is typically 20 to 30% too narrow, by our tests."], "structure": {"cell": {"a": 12.742, "b": 9.222, "c": 4.478, "beta": 90.58}, "sites": [["La", "4i", 0.2296, 0, 0.7603], ["Ga", "4g", 0, 0.3148, 0], ["Se", "4i", 0.3977, 0, 0.2577], ["Se", "8j", 0.1397, 0.1982, 0.2567]], "relaxed_in": "r²SCAN+rVV10", "starting_structure": "a calculated one from the Alexandria database"}, "values": {"mean_charges_e": {"La": 1.88, "Ga": 1.1, "Se": -0.99}, "charges_of_unlike_sites_e": {"Se1": -0.91, "Se2": -1.04}, "mean_basin_volumes_Å3": {"La": 22.5, "Ga": 14.1, "Se": 31.7}}, "ground_state": {"method": "r²SCAN+rVV10", "program": "our DFT code", "energy_above_hull_meV_per_atom": 66, "magnetic_order": "none"}, "notes_on_the_results": {"notes": ["The remaining notes are on the crystal's structure and ground state.", "Another structure of this formula, one from Alexandria in space group P2_1/c, lies 66 meV per atom below the crystal."]}, "run_times": {"this_property": ["Our DFT code, r²SCAN+rVV10 single point with Bader charges (10 atoms, 144 k-points): 36 s on 4 vCPUs (AMD EPYC)."]}}